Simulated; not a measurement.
{"formula": "Ga2SbTe4Cl7", "space_group": "P2_1/c", "property": "band gap", "method": {"name": "HSE06, without phonons or spin–orbit coupling, but for the values that name the coupling", "program": "dft", "known_error": "In our tests on 150 semiconductors to which it gave 1 to 4 eV, HSE06 missed the measured gap by 0.3 eV on average, and was up to about 1 eV too narrow in ionic ones."}, "notes": ["The change that spin–orbit coupling makes to the gap is from HSE06 made self-consistent with it.", "HSE06's band edges weren't searched for again with the coupling, so its gap with that may really be narrower.", "In our tests on 16 gaps under 4 eV, HSE06 with the coupling was 0.2 eV narrower than measured on average, and it can be 1 eV narrower in an ionic crystal."], "caution": "The crystal's structure or ground state is in some doubt; see the notes after the results.", "values": {"band_gap_eV": 1.91, "gap_type": "direct", "valence_top_at": "Γ", "conduction_bottom_at": "Γ", "least_direct_gap_eV": 1.91, "band_gap_with_spin_orbit_eV": 1.71, "least_direct_gap_with_spin_orbit_eV": 1.71}, "structure": {"cell": {"a": 7.184, "b": 18.943, "c": 14.099, "beta": 115.84}, "sites": [["Ga", "4e", 0.0699, 0.221, 0.2631], ["Ga", "4e", 0.2676, 0.6468, 0.9509], ["Sb", "4e", 0.1779, 0.0191, 0.9125], ["Te", "4e", 0.1015, 0.6034, 0.5064], ["Te", "4e", 0.4491, 0.016, 0.2603], ["Te", "4e", 0.4669, 0.6145, 0.6874], ["Te", "4e", 0.492, 0.0818, 0.0961], ["Cl", "4e", 0.0038, 0.083, 0.6313], ["Cl", "4e", 0.0096, 0.1123, 0.2868], ["Cl", "4e", 0.1926, 0.2176, 0.9062], ["Cl", "4e", 0.2351, 0.2365, 0.169], ["Cl", "4e", 0.2608, 0.7378, 0.838], ["Cl", "4e", 0.2953, 0.6998, 0.0915], ["Cl", "4e", 0.4527, 0.0924, 0.527]], "relaxed_in": "r²SCAN+rVV10", "starting_structure": "a measured one from the Crystallography Open Database"}, "ground_state": {"method": "r²SCAN+rVV10", "program": "dft", "energy_above_hull_meV_per_atom": 0, "band_gap_eV": 1.48, "band_gap_with_spin_orbit_eV": 1.33, "magnetic_order": "none"}, "notes_on_the_results": {"notes": ["The remaining notes are on the crystal's structure and ground state.", "The ground state's band edges weren't searched for again with spin–orbit coupling, so its gap with that may be too wide."]}, "run_times": {"this_property": ["HSE06 single point with band energies (56 atoms, 4 k-points, bands at 3 k-points): 2.4 min on 32 vCPUs (Intel Xeon).", "HSE06 single point (56 atoms, 4 k-points): 66 s on 32 vCPUs (Intel Xeon).", "HSE06+SOC single point (56 atoms, 4 k-points): 8.3 min on 32 vCPUs (Intel Xeon).", "Together these used 6.3 vCPU-hours."]}}